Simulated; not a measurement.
{"formula": "Y2Co2Ge2C", "space_group": "C2/m", "property": "band gap", "method": {"name": "HSE06, without phonons or spin–orbit coupling", "program": "dft", "known_error": "In our tests HSE06 closed several narrow gaps, of up to 0.3 eV, and an optical one of 0.75 eV. A zero can also be false where the real crystal has a lower symmetry."}, "notes": ["The remaining notes are on the crystal's structure and ground state.", "r²SCAN can give a metal moments that are too large, or that the real one lacks, and can choose the wrong order."], "values": {"band_gap_eV": 0.0, "sizes_of_the_largest_moments_within_atomic_spheres_μB": {"Co": 1.41}}, "structure": {"cell": {"a": 10.728, "b": 3.926, "c": 6.833, "beta": 128.71}, "sites": [["Y", "4i", 0.4411, 0, 0.7069], ["Co", "4i", 0.1918, 0, 0.0831], ["Ge", "4i", 0.1624, 0, 0.7061], ["C", "2a", 0, 0, 0]], "relaxed_in": "r²SCAN", "starting_structure": "a calculated one from the Open Quantum Materials Database"}, "ground_state": {"method": "r²SCAN", "program": "dft", "energy_above_hull_meV_per_atom": 0, "band_gap_eV": 0.0, "magnetic_order": "antiferromagnetic"}, "run_times": {"this_property": ["HSE06 single point with band energies, unfinished (14 atoms, 96 k-points, bands at 9 k-points, spin-polarised): 5.0 h on 16 vCPUs (AMD EPYC).", "HSE06 single point (14 atoms, 96 k-points, spin-polarised): 86 s on 16 vCPUs (AMD EPYC).", "HSE06 single point with band energies (14 atoms, 96 k-points, bands at 9 k-points, spin-polarised): 1.8 min on 16 vCPUs (AMD EPYC).", "Together these used 81 vCPU-hours."]}}